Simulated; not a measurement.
{"formula": "HfTiZnC", "space_group": "R3m", "property": "Bader charges", "method": {"name": "r²SCAN, with Bader's analysis of the density", "program": "our DFT code", "known_error": "In our tests on over 100 crystals, our DFT code's and VASP's mean charges of an element differed by 0.01 e in the median, and by about 0.3 e at most, in perchlorates, where our DFT code's match a calculation with all the electrons."}, "notes": ["A Bader charge is not an oxidation state: in a salt it's usually smaller, and in an alloy it also counts how the atoms share the space.", "Our own script averages the atoms' charges, and gives any maximum of the density on a bond between two like atoms of a non-metal or metalloid to those atoms.", "Electrons between the atoms, as in an electride, count as an atom's unless the density has a maximum there.", "The values leave out spin–orbit coupling."], "values": {"mean_charges_e": {"Hf": 1.54, "Ti": 1.52, "Zn": -0.93, "C": -2.13}, "mean_basin_volumes_Å3": {"Hf": 13.9, "Ti": 10.2, "Zn": 21.9, "C": 13.4}}, "structure": {"cell": {"a": 3.162, "c": 20.549}, "sites": [["Hf", "3a", 0, 0, 0], ["Ti", "3a", 0, 0, 0.4509], ["Zn", "3a", 0, 0, 0.2227], ["C", "3a", 0, 0, 0.7307]], "relaxed_in": "r²SCAN", "starting_structure": "a calculated one from the Alexandria database"}, "ground_state": {"method": "r²SCAN", "program": "our DFT code", "energy_above_hull_meV_per_atom": 78, "magnetic_order": "none"}, "run_times": {"this_property": ["Our DFT code, r²SCAN single point with Bader charges (4 atoms, 4,624 k-points): 46 s on 4 vCPUs (AMD EPYC)."]}}